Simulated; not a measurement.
{"formula": "NiPt", "space_group": "P2", "property": "plasma frequency and Fermi velocity", "method": {"name": "r²SCAN", "program": "The DFT code and BoltzTraP2 26.3.1", "known_error": "In our tests on 28 metals, its plasma frequencies missed the measured ones by 13% in the median and were mostly too high, most of all in the magnets Fe and FeSn, at 1.7 and 2.6 times the measured."}, "notes": ["BoltzTraP2 interpolated the bands from 2814 irreducible k-points. The sums over the Fermi surface are at 300 K, without spin–orbit coupling. The plasma frequency is Drude's, unscreened. All electrons are taken to have one mean free path λ, which isn't calculated. Correlations that make electrons heavier are left out.", "These are the figures of the magnetic order that is given, and can change much with that order.", "The remaining notes are on the crystal's structure and ground state.", "r²SCAN can give a metal moments that are too large, or that the real one lacks, and can choose the wrong order."], "caution": "The crystal's structure or ground state is in some doubt; see the notes after the results.", "values": {"plasma_frequency_eV": 4.42, "rms_fermi_velocity_1e5_m_per_s": 3.42, "resistivity_times_mean_free_path_1e-16_ohm_m2": 10.5, "lowest_plasma_frequency_eV": 3.98, "highest_plasma_frequency_eV": 4.82, "resistivity_times_mean_free_path_along_best_axis_1e-16_ohm_m2": 9.9, "resistivity_times_mean_free_path_along_worst_axis_1e-16_ohm_m2": 11.9, "spin_polarisation_of_current_percent": 23}, "structure": {"cell": {"a": 4.589, "b": 7.997, "c": 4.618, "beta": 109.84}, "sites": [["Ni", "1a", 0, 0, 0], ["Ni", "1a", 0, 0.312, 0], ["Ni", "1b", 0, 0.153, 0.5], ["Ni", "1b", 0, 0.8289, 0.5], ["Ni", "1c", 0.5, 0.1555, 0], ["Ni", "1d", 0.5, 0.6605, 0.5], ["Pt", "1a", 0, 0.6657, 0], ["Pt", "1b", 0, 0.4897, 0.5], ["Pt", "1c", 0.5, 0.4845, 0], ["Pt", "1c", 0.5, 0.8325, 0], ["Pt", "1d", 0.5, 0.3136, 0.5], ["Pt", "1d", 0.5, 0.9887, 0.5]], "relaxed_in": "r²SCAN", "starting_structure": "a calculated one from the Alexandria database"}, "ground_state": {"method": "r²SCAN", "program": "dft", "energy_above_hull_meV_per_atom": 68, "magnetic_order": "ferromagnetic"}, "notes_on_the_results": {"notes": ["The plasma frequency is 4.82 eV along b, 4.41 along c and 3.98 normal to the bc plane, with a root mean square of 4.42.", "The resistivity times λ is 9.90 × 10⁻¹⁶ Ω m² at 9° from c, 9.93 along b and 11.9 at 9° from the normal to the bc plane, with a harmonic mean of 10.5.", "The mean plasma frequency is 3.47 eV for the majority spin and 2.74 eV for the minority spin, which add in squares. In these sums the two spins have 0.16 and 0.68 states per eV and atom, with root-mean-square velocities of 6.09 and 2.36 × 10⁵ m/s. With one relaxation time, the current's spin polarisation is 23%, in favour of the majority spin.", "The remaining notes are on the crystal's structure and ground state.", "The crystal lies 68 meV per atom above another structure of this formula, one from the Materials Project in space group P4/mmm."]}, "run_times": {"this_property": ["r²SCAN single point with band energies, 18 runs (12 atoms, 616 k-points, spin-polarised): from 79 s (bands at 320 k-points) to 2.4 min (bands at 313 k-points) on 16 vCPUs, summing to 31 min.", "BoltzTraP2, band interpolation and Boltzmann transport, 4 runs (12 atoms, 24 bands): from 12 s (148 irreducible k-points) to 59 s (2,814 irreducible k-points) on 4 vCPUs (AMD EPYC), summing to 1.7 min.", "Together these used 8.3 vCPU-hours."]}}